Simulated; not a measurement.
{"formula": "La2GeMoO8", "space_group": "I-4", "property": "piezoelectric response", "method": {"name": "r²SCAN, from the Berry phases and stresses of strained cells, the Born charges and the vibrations at Γ, at 0 K", "program": "dft", "known_error": "In our tests of r²SCAN on three crystals like wurtzite, d₃₃ was 2 to 20% from the measured one, and a soft crystal's coefficients, or those whose electrons' and atoms' parts largely cancel, can be much further off."}, "notes": ["The coefficients are the independent ones of one domain, in Voigt's notation, with x along a and y in the plane of a and b. e is for a held strain, and d for a free crystal. Both change sign in the inverted crystal.", "The remaining notes are on the crystal's structure and ground state.", "The gap in r²SCAN is typically 20 to 30% too narrow, by our tests."], "structure": {"cell": {"a": 5.292, "c": 11.701}, "sites": [["La", "2a", 0, 0, 0], ["La", "2c", 0, 0.5, 0.25], ["Ge", "2b", 0, 0, 0.5], ["Mo", "2d", 0, 0.5, 0.75], ["O", "8g", 0.14, 0.2511, 0.8292], ["O", "8g", 0.1505, 0.7625, 0.4162]], "relaxed_in": "r²SCAN", "starting_structure": "a guess, made by putting other elements into another crystal's structure, and relaxing or resizing it with learned potentials"}, "values": {"largest_longitudinal_e_C_per_m2": 1.09, "largest_longitudinal_d_pC_per_N": 22.1, "largest_shear_d_pC_per_N": 65.0, "size_of_hydrostatic_d_pC_per_N": 0.0, "largest_longitudinal_g_mV_m_per_N": 124, "largest_thickness_coupling_k2_percent": 4.4, "largest_shear_thickness_coupling_k2_percent": 16.0, "largest_clamped_film_e31f_C_per_m2": 1.55, "largest_harvesting_figure_GPa": 16.0, "e_C_per_m2": {"e14": -0.91, "e15": -0.22, "e31": 0.02, "e36": -0.99}, "d_pC_per_N": {"d14": -25.8, "d15": -6.2, "d31": -21.2, "d36": -49.2}, "elastic_constants_GPa": {"C11": 197, "C12": 125, "C13": 91.4, "C33": 186, "C44": 35.2, "C66": 47.6, "C16": -31.7}}, "ground_state": {"method": "r²SCAN", "program": "dft", "energy_above_hull_meV_per_atom": 0, "magnetic_order": "none"}, "notes_on_the_results": {"notes": ["The longitudinal e is largest in size along (x, y, z) = (0.62, 0.53, 0.58), at −1.09 C/m². Of that, 0.00 comes from the electrons with the atoms held, and −1.09 from the atoms' shifts.", "A plate's most nearly longitudinal thickness vibration has a coupling k² of up to 4.4%, with the plate's normal along (x, y, z) = (0.64, 0.47, 0.61). Along it, the static permittivity with the cell held is 16.3, and the stiffness against stretching is 176 GPa. A shear thickness vibration's k² is up to 16.0%, with the normal along (x, y, z) = (0.23, 0.77, 0.59). Its motion is along (x, y, z) = (0.89, −0.43, 0.13), with an e of 0.76 C/m² in size and a stiffness at zero field of 20.7 GPa. The static permittivity along that normal is 16.4.", "In a film that its substrate holds in the plane, the transverse coefficient e₃₁,f, which is the charge on its faces for a stretch in the plane, is up to 1.55 C/m² in size, with the film's normal along (x, y, z) = (0.46, 0.52, 0.72). With that normal, e₃₁,f is +1.55 C/m² for a stretch along (x, y, z) = (−0.70, 0.72, −0.07), against +0.79 for one across that. Of the +1.55, +0.05 comes from the electrons with the atoms held, and +1.50 from the atoms' shifts. The harvesting figure e₃₁,f²/ε is up to 16.0 GPa, with the normal along (x, y, z) = (0.45, 0.48, 0.75), where the film's relative permittivity is 16.9.", "In size, the largest longitudinal d is 22.1 pC/N, along (x, y, z) = (0.70, 0.42, 0.58). The largest voltage coefficient g of a plate with electrodes on its faces, which is d over the free crystal's permittivity, both along its normal, is 124 mV m/N, along (x, y, z) = (0.70, 0.42, 0.58). The largest shear coefficient of any cut is 65.0 pC/N in size, with the field along c, and the shear in the plane normal to the field. The crystal isn't polar, so an equal pressure on all sides gives no polarisation."]}, "run_times": {"this_property": ["r²SCAN DFPT Γ-point phonons, permittivity and Born charges with their ground state (12 atoms, 5×5×5 k-mesh, further k-points of its own for the field's response): 31 s on 16 vCPUs (AMD EPYC).", "r²SCAN single point with Berry-phase polarisation, 5 runs (12 atoms, 5×5×5 k-mesh): 13 to 29 s each on 4 vCPUs (AMD EPYC), summing to 1.8 min.", "Together these used 16 vCPU-minutes."]}}